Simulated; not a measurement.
{"step": "CH2C(CH)CH2* + O* → CH2C(C)CH2* + OH*", "face": "Ru(0001)", "about": "Part of a network of reactions for the thermal atomic layer deposition of Ru on itself. The slab was cut from the crystal at rev-vdW-DF2's lattice (a = 2.711, c = 4.276 Å), and is 6.4 Å thick, with its lowest 50% of atoms held. In rev-vdW-DF2's tests of this slab with Cl, CO and an adatom, a finer k-mesh than the energies' moved an energy of adsorption by up to 0.01 eV (0.5%), a wider cell (where the site was the same) by 0.01 eV (0.6%), and more held layers by 0.07 eV (3.3%), where the percentages are of those energies' mean size.", "method": "Plane-wave PAW DFT in our DFT code. rev-vdW-DF2 made the structures and vibrations, from starts that learned potentials proposed, and r²SCAN+rVV10, optB88-vdW and RPBE are single points on those structures. optB88-vdW is close kin to rev-vdW-DF2, so their agreement shows little, and RPBE has no dispersion, so it binds large fragments too weakly. A star marks what is adsorbed. Each fragment is alone in its cell on a clean face, where a film that grows is crowded and rough. Energies are electronic, with no zero-point energy unless they say so. The slab is Ru64, with its lowest 32 atoms held, in a cell of 1.02 nm² by 22.5 Å, with a dipole correction. Its k-mesh is 2×2 shifted for structures and 3×3 shifted for energies, which are extrapolated from a Gaussian smearing of 0.2 eV. Each energy had a search for lower electronic states. rev-vdW-DF2's also tested for a magnet, and the other methods have spin only where it found one. Wavenumbers are with the slab held still, so by the reduced mass the stretch of a bond to one of its atoms is too low, by up to about half where that atom is much the lighter. Reactants and products are each at their lowest found, and apart, from runs that aren't among those timed here. Atoms count as bonded within 1.22 times the sum of their covalent radii plus 0.1 Å, and hollows of different stacking aren't told apart.", "search": "The learned potential PET-MAD began 18 scans and 40 guesses with the bonds half made, and refined the lowest, which it also tried at 24 other places. Another learned potential climbed from 32 copies of the lowest tops. DFT tried 2 of the lowest paths, and a lower one may exist. Moves between sites and conformers are taken to be faster than the step. One calculator jumped between all these structures, which is the likely cause of any warning on its trajectory's energy.", "known_errors": ["Against 15 barriers of small molecules on Ru, Rh, Ir and NiAl, derived from measurements (three are those of functionals that match molecular beams, one of them RPBE), the mean absolute error was 0.41 eV (46% of the mean size) in rev-vdW-DF2, 0.50 (55%) in r²SCAN+rVV10, 0.35 (39%) in optB88-vdW and 0.16 (18%) in RPBE. On average rev-vdW-DF2 put the 7 from the gas 0.56 eV (77%) too low, the 5 splittings on the surface 0.29 eV (31%) too low and the 3 recombinations 0.28 eV (22%) too high. In rev-vdW-DF2, 29 differences between them of over 0.2 eV (0.87 on average) were 58% off, and 86% had the right sign. So rev-vdW-DF2 missed our pass mark (0.2 eV and 25%, with differences under 50% off and 85% right in sign). RPBE met it. Trends between faces are barely tested. No measured case had a halogen, a precursor or a large ligand, or was on Mo or a silicide.", "A random 162 steps were searched again on PET-MAD alone, about three times as hard and from another seed. In rev-vdW-DF2 its top was over 0.1 eV lower (about 14% of a typical barrier) in 24, and that much higher in 11. Only 10 of the lower ones were converged saddles that lead to the products, and those were at most 0.5 eV lower.", "As a test of the program alone, VASP made r²SCAN+rVV10 single points on the same structures for 1099 steps of smaller fragments without spin. Its barriers differed from our DFT code's by a mean 0.004 eV (0.6% of their mean size), and by at most 0.03."], "outcome": "The top is a saddle that was converged on DFT's forces, with a negative curvature along its mode. DFT relaxations from its two sides gave the structures before and after it. Those could stop at 0.05 eV/Å, so either may be a shelf and no true minimum.", "top_above_the_reactants_eV": {"rev-vdW-DF2": 1.47, "r²SCAN+rVV10": 1.59, "optB88-vdW": 1.52, "RPBE": 1.47, "range": "0.12 eV, 8% of their mean size (0.12 eV without RPBE)"}, "reaction_energy_eV": {"rev-vdW-DF2": 0.4, "r²SCAN+rVV10": 0.43, "optB88-vdW": 0.41, "RPBE": 0.38, "range": "0.05 eV, 12% of their mean size (0.03 eV without RPBE)", "signs": "agree"}, "rates": {"about": "By transition-state theory, at kT/h over the highest in free energy of the top and the two sides, with no tunnelling, diffusion or count of equivalent paths. Where two fragments meet, a constant is per site, and is to be multiplied by both coverages. The adsorbate's atoms vibrate harmonically on a rigid slab, with imaginary modes and those under 50 cm⁻¹ raised to that, which understates the entropy of what is loosely bound.", "°C": [200, 300, 400], "forward": {"rev-vdW-DF2_zero_point_change_to_the_top_eV": -0.13, "rev-vdW-DF2_prefactor_over_the_top_at_300_°C_per_s": "1.1e+13", "log10_rate_constant_per_s": {"rev-vdW-DF2": [-1.3, 1.3, 3.1], "r²SCAN+rVV10": [-2.5, 0.2, 2.2], "optB88-vdW": [-1.8, 0.9, 2.7], "RPBE": [-1.3, 1.3, 3.1], "range": [1.2, 1.1, 0.9], "range_without_RPBE": [1.2, 1.1, 0.9]}}, "backward": {"rev-vdW-DF2_zero_point_change_to_the_top_eV": -0.14, "rev-vdW-DF2_prefactor_over_the_top_at_300_°C_per_s": "4.5e+12", "log10_rate_constant_per_s": {"rev-vdW-DF2": [2.8, 4.5, 5.7], "r²SCAN+rVV10": [1.8, 3.7, 5.0], "optB88-vdW": [2.3, 4.2, 5.4], "RPBE": [2.5, 4.3, 5.6], "range": [1.0, 0.8, 0.7], "range_without_RPBE": [1.0, 0.8, 0.7]}}}, "in_rev-vdW-DF2": {"apart": {"CH2C(CH)CH2*": "C to 3 Ru; C to 1 Ru (×3)", "O*": "O to 3 Ru", "CH2C(C)CH2*": "C to 3 Ru; C to 1 Ru (×3)", "OH*": "O to 3 Ru"}, "along_the_path": {"before": {"eV_against_the_top_on_the_structures_mesh": -1.3, "parting_C1–H2_Å": 1.11, "forming_H2–O10_Å": 2.5, "bonded": "C to 2 Ru; C to 1 Ru (×3); O to 3 Ru"}, "top": {"eV_against_the_top_on_the_structures_mesh": 0.0, "parting_C1–H2_Å": 1.48, "forming_H2–O10_Å": 1.27, "bonded": "C to 3 Ru; H to 1 Ru; C to 1 Ru (×3); O to 3 Ru"}, "after": {"eV_against_the_top_on_the_structures_mesh": -0.82, "parting_C1–H2_Å": 3.17, "forming_H2–O10_Å": 0.97, "bonded": "C to 3 Ru; C to 1 Ru (×3); O to 3 Ru"}}, "at_the_top": {"bonds_to_the_slab_Å": {"C1–Ru(s)": [2.0, 2.14, 2.2], "H2–Ru(s)": [1.98], "C3–Ru(s)": [2.18], "C4–Ru(s)": [2.21], "C7–Ru(s)": [2.26], "O10–Ru(s)": [2.05, 2.15, 2.18]}, "own_bonds_Å": {"C1–C3": 1.46, "C3–C4": 1.48, "C3–C7": 1.43}, "bader_charge_e": -1.32, "bader_charges_e": {"C1": -0.59, "C3": -0.05, "C4": -0.16, "C7": -0.15, "O10": -0.94}, "work_function_eV": {"clean": 5.3, "with_it": 4.85}, "d_band_centre_of_the_bonded_atoms_when_clean_eV": -1.46, "largest_move_of_a_slab_atom_Å": 0.13, "wavenumbers_cm-1": "1624i 109 183 236 277 307 318 378 387 438 468 589 618 630 728 803 860 880 929 976 1015 1230 1279 1350 1392 1421 2965 3011 3035 3095", "structure_Å": "C1 0.00 0.00 1.38; H2 -1.42 -0.11 1.80; C3 1.26 -0.22 2.09; C4 2.21 0.91 2.20; H5 3.12 0.66 2.75; H6 1.75 1.84 2.57; C7 1.65 -1.58 2.29; H8 2.65 -1.78 2.69; H9 0.89 -2.32 2.53; O10 -2.64 -0.08 1.45; Ru(s) 1.42 -1.07 0.09; Ru(s) 0.01 1.46 0.02; Ru(s) -1.32 -1.07 0.07; Ru(s) 2.73 1.32 0.09; Ru(s) -4.04 -1.01 0.07; Ru(s) -2.72 1.41 0.05"}}, "run_times": ["a search for a fragment's poses with the learned potential PET-MAD (73 atoms): 179 s on 16 vCPUs (AMD EPYC).", "a search for a step's saddles with the learned potential PET-MAD (74 atoms): 1,176 s on 16 vCPUs (AMD EPYC).", "rev-vdW-DF2 search for a saddle and its ends in our DFT code, with the learned potential PET-MAD choosing the steps (74 atoms): 393 s on 16 vCPUs (AMD EPYC).", "rev-vdW-DF2 relaxation of a slab in our DFT code (64 atoms): 29 s on 16 vCPUs (AMD EPYC).", "rev-vdW-DF2 single point on a slab in our DFT code, with a search for lower electronic states, 3 runs (64 to 74 atoms): 16 to 310 s each on 16 vCPUs (AMD EPYC).", "r²SCAN+rVV10 single point on a slab in our DFT code, with a search for lower electronic states, 2 runs (64 to 74 atoms): 119 to 130 s each on 16 vCPUs (AMD EPYC).", "optB88-vdW single point on a slab in our DFT code, with a search for lower electronic states, 2 runs (64 to 74 atoms): 32 to 52 s each on 16 vCPUs (AMD EPYC).", "RPBE single point on a slab in our DFT code, with a search for lower electronic states, 2 runs (64 to 74 atoms): 24 to 38 s each on 16 vCPUs (AMD EPYC).", "searches for saddles and their ends with a learned potential, and not DFT (74 atoms): 12 s on one shared H100.", "rev-vdW-DF2 force constants of an adsorbate by finite differences in our DFT code, 2 runs (74 atoms): 320 to 434 s each on 16 vCPUs (AMD EPYC)."]}